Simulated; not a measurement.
{"formula": "SrMoO4", "space_group": "I4_1/a", "property": "the optical frequencies, with the atoms that move in each", "method": {"name": "lattice dynamics at Γ, starting from the crystal as relaxed in HSE06+D3", "program": "our DFT code", "run_in": "HSE06+D3", "as_run": ["Our DFT code calculated the vibrations at Γ by perturbation theory in HSE06+D3, for the relaxed crystal. The force constants come from a coarser k-mesh than usual, and are corrected by the change that r²SCAN shows between the two."], "in_general": "The harmonic frequencies at the zone centre of the primitive cell are calculated in the ground state's own method and magnetic order, for a metal or an insulator. They leave out the longitudinal shift, anharmonicity and the rest of the zone, so they can't show that a crystal is stable. Against 15 or more crystals' measurements, r²SCAN's and HSE06's highest frequency was typically 2 or 3% off, more if soft. Our DFT code gives the force constants, or VASP the forces on displaced atoms, from which our own scripts take them. The scripts impose the crystal's symmetry and the acoustic sum rule, and find the modes."}, "notes": ["Our DFT code calculated the vibrations at Γ by perturbation theory in HSE06+D3, for the relaxed crystal. The force constants come from a coarser k-mesh than usual, and are corrected by the change that r²SCAN shows between the two."], "structure": {"origin_choice": 2, "cell": {"a": 5.368, "c": 11.873}, "sites": [["Sr", "4a", 0, 0.25, 0.125], ["Mo", "4b", 0, 0.25, 0.625], ["O", "16f", 0.1381, 0.0141, 0.7065]], "relaxed_in": "HSE06+D3", "starting_structure": "a measured one from the Crystallography Open Database"}, "values": {"lowest_optical_vibration_at_Γ_in_cm⁻¹": 99, "highest_vibration_at_Γ_without_the_longitudinal_shift_in_cm⁻¹": 942}, "notes_on_the_results": {"notes": ["Optical vibrations at Γ in cm⁻¹, each with the element that has the largest share of its kinetic energy: 99 (63% Mo), 118 (×2, 62% Sr), 133 (×2, 75% O), 145 (×2, 39% Mo), 156 (63% Sr), 167 (84% Sr), 169 (×2, 41% Sr), 194 (100% O), 244 (100% O), 244 (×2, 88% O), 270 (86% O), 326 (×2, 85% O), 334 (100% O), 338 (99% O), 384 (95% O), 394 (×2, 92% O), 414 (100% O), 415 (97% O), 817 (82% O), 825 (×2, 79% O), 835 (×2, 78% O), 876 (78% O), 941 (100% O), 942 (100% O). In a polar crystal these are the transverse frequencies.", "Each element's frequency in cm⁻¹, if one of its atoms moved in every primitive cell, all in step, with the other atoms held, as a root mean square over sites and directions: Sr 138, Mo 414 and O 523. The root mean square of all the frequencies at Γ, with the three acoustic ones as zero, is 463 cm⁻¹."]}, "run_times": {"this_calculation": ["Our DFT code, HSE06+D3 DFPT Γ-point phonons with their ground state (12 atoms, 32 k-points): 6.5 min on 16 vCPUs (AMD EPYC).", "Our DFT code, r²SCAN DFPT Γ-point phonons with their ground state, 2 runs (12 atoms): 51 s (32 k-points) and 2.1 min (75 k-points) on 16 vCPUs (Intel Xeon).", "Together these used 2.5 vCPU-hours."]}}